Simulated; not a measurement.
{"formula": "Sc2RhPt3Si4", "space_group": "P-4m2", "property": "Bader charges", "method": {"name": "r²SCAN, with Bader's analysis of the density", "program": "our DFT code", "known_error": "In our tests on over 100 crystals, our DFT code's and VASP's mean charges of an element differed by 0.01 e in the median, and by about 0.3 e at most, in perchlorates, where our DFT code's match a calculation with all the electrons."}, "notes": ["Sites are numbered by element in the order of the structure's list, and are given only where an element's atoms differ by 0.05 e or more.", "A Bader charge is not an oxidation state: in a salt it's usually smaller, and in an alloy it also counts how the atoms share the space.", "Our own script averages the atoms' charges, and gives any maximum of the density on a bond between two like atoms of a non-metal or metalloid to those atoms.", "Electrons between the atoms, as in an electride, count as an atom's unless the density has a maximum there.", "The values leave out spin–orbit coupling."], "values": {"mean_charges_e": {"Sc": 1.68, "Rh": -0.88, "Pt": -2.22, "Si": 1.05}, "charges_of_unlike_sites_e": {"Pt1": -1.58, "Pt2": -2.54, "Si1": 1.26, "Si2": 1.26, "Si3": 0.84}, "mean_basin_volumes_Å3": {"Sc": 11.3, "Rh": 18.1, "Pt": 24.9, "Si": 11.1}}, "structure": {"cell": {"a": 3.94, "c": 10.295}, "sites": [["Sc", "2g", 0, 0.5, 0.2392], ["Rh", "1a", 0, 0, 0], ["Pt", "1b", 0.5, 0.5, 0], ["Pt", "2g", 0, 0.5, 0.6359], ["Si", "1c", 0.5, 0.5, 0.5], ["Si", "1d", 0, 0, 0.5], ["Si", "2g", 0, 0.5, 0.8635]], "relaxed_in": "r²SCAN", "starting_structure": "a calculated one from the Alexandria database"}, "ground_state": {"method": "r²SCAN", "program": "our DFT code", "energy_above_hull_meV_per_atom": 34, "magnetic_order": "none"}, "run_times": {"this_property": ["Our DFT code, r²SCAN single point with Bader charges (10 atoms, 588 k-points): 41 s on 4 vCPUs (AMD EPYC)."]}}